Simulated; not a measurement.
{"step": "Ir(CH2CHCCH2)(Cp)* → Ir(Cp)* + CH2CHCCH2*", "abbreviations": {"Cp": "cyclopentadienyl, C5H5"}, "face": "Ir(211)", "about": "Part of a network of reactions for the thermal atomic layer deposition of Ir on itself. The slab was cut from the crystal at rev-vdW-DF2's lattice (a = 3.859 Å), and is 8.5 Å thick, with its lowest 50% of atoms held. It has (111) terraces three atoms wide, between (100) steps. In rev-vdW-DF2's tests of this slab with Cl, CO and an adatom, a finer k-mesh than the energies' moved an energy of adsorption by up to 0.008 eV (0.4%), a wider cell (where the site was the same) by 0.009 eV (0.5%), and more held layers by 0.02 eV (1.2%), where the percentages are of those energies' mean size.", "method": "Plane-wave PAW DFT in our DFT code. rev-vdW-DF2 made the structures and vibrations, from starts that learned potentials proposed, and r²SCAN+rVV10, optB88-vdW and RPBE are single points on those structures. optB88-vdW is close kin to rev-vdW-DF2, so their agreement shows little, and RPBE has no dispersion, so it binds large fragments too weakly. A star marks what is adsorbed. Each fragment is alone in its cell on a clean face, where a film that grows is crowded and rough. Energies are electronic, with no zero-point energy unless they say so. The slab is Ir120, with its lowest 60 atoms held, in a cell of 1.82 nm² by 25 Å, with a dipole correction. Its k-mesh is 2×2 shifted for structures and 2×2 shifted for energies, which are extrapolated from a Gaussian smearing of 0.2 eV. Each energy had a search for lower electronic states. rev-vdW-DF2's also tested for a magnet, and the other methods have spin only where it found one. Wavenumbers are with the slab held still, so by the reduced mass the stretch of a bond to one of its atoms is too low, by up to about half where that atom is much the lighter. Reactants and products are each at their lowest found, and apart, from runs that aren't among those timed here. Atoms count as bonded within 1.22 times the sum of their covalent radii plus 0.1 Å, and hollows of different stacking aren't told apart.", "search": "The learned potential PET-MAD began 32 scans, and refined the lowest, which it also tried at 24 other places. Another learned potential climbed from 32 copies of the lowest tops. DFT tried 2 of the lowest paths, and a lower one may exist. Moves between sites and conformers are taken to be faster than the step. One calculator jumped between all these structures, which is the likely cause of any warning on its trajectory's energy.", "known_errors": ["Against 15 barriers of small molecules on Ru, Rh, Ir and NiAl, derived from measurements (three are those of functionals that match molecular beams, one of them RPBE), the mean absolute error was 0.41 eV (46% of the mean size) in rev-vdW-DF2, 0.50 (55%) in r²SCAN+rVV10, 0.35 (39%) in optB88-vdW and 0.16 (18%) in RPBE. On average rev-vdW-DF2 put the 7 from the gas 0.56 eV (77%) too low, the 5 splittings on the surface 0.29 eV (31%) too low and the 3 recombinations 0.28 eV (22%) too high. In rev-vdW-DF2, 29 differences between them of over 0.2 eV (0.87 on average) were 58% off, and 86% had the right sign. So rev-vdW-DF2 missed our pass mark (0.2 eV and 25%, with differences under 50% off and 85% right in sign). RPBE met it. Trends between faces are barely tested. No measured case had a halogen, a precursor or a large ligand, or was on Mo or a silicide.", "In all 26 whole reactions that were checked against tabulated enthalpies (of metal halides, carbonyls and RuO₄), all four methods put the way from the gaseous precursor to the film too far uphill, by a mean 1.6 to 1.9 eV a molecule (47% to 57% of the mean size). Their spread doesn't show this error, and how it's shared among the steps is unknown.", "A random 162 steps were searched again on PET-MAD alone, about three times as hard and from another seed. In rev-vdW-DF2 its top was over 0.1 eV lower (about 14% of a typical barrier) in 24, and that much higher in 11. Only 10 of the lower ones were converged saddles that lead to the products, and those were at most 0.5 eV lower.", "As a test of the program alone, VASP made r²SCAN+rVV10 single points on the same structures for 1099 steps of smaller fragments without spin. Its barriers differed from our DFT code's by a mean 0.004 eV (0.6% of their mean size), and by at most 0.03."], "outcome": "The top is a saddle that was converged on DFT's forces, with a negative curvature along its mode. DFT relaxations from its two sides gave the structures before and after it. Those could stop at 0.05 eV/Å, so either may be a shelf and no true minimum.", "top_above_the_reactants_eV": {"rev-vdW-DF2": 0.41, "r²SCAN+rVV10": 0.44, "optB88-vdW": 0.31, "RPBE": 0.23, "range": "0.21 eV, 60% of their mean size (0.13 eV without RPBE)"}, "reaction_energy_eV": {"rev-vdW-DF2": -0.36, "r²SCAN+rVV10": -0.38, "optB88-vdW": -0.37, "RPBE": -0.49, "range": "0.13 eV, 32% of their mean size (0.02 eV without RPBE)", "signs": "agree"}, "rates": {"about": "By transition-state theory, at kT/h over the highest in free energy of the top and the two sides, with no tunnelling, diffusion or count of equivalent paths. Where two fragments meet, a constant is per site, and is to be multiplied by both coverages. The adsorbate's atoms vibrate harmonically on a rigid slab, with imaginary modes and those under 50 cm⁻¹ raised to that, which understates the entropy of what is loosely bound.", "°C": [200, 300, 400], "forward": {"rev-vdW-DF2_zero_point_change_to_the_top_eV": -0.05, "rev-vdW-DF2_prefactor_over_the_top_at_300_°C_per_s": "3.6e+13", "log10_rate_constant_per_s": {"rev-vdW-DF2": [9.6, 10.3, 10.9], "r²SCAN+rVV10": [9.3, 10.1, 10.7], "optB88-vdW": [10.6, 11.2, 11.6], "RPBE": [11.5, 11.9, 12.2], "range": [2.2, 1.8, 1.5], "range_without_RPBE": [1.3, 1.1, 0.9]}}, "backward": {"rev-vdW-DF2_zero_point_change_to_the_top_eV": -0.04, "rev-vdW-DF2_prefactor_over_the_top_at_300_°C_per_s": "1.6e+13", "log10_rate_constant_per_s": {"rev-vdW-DF2": [5.4, 6.8, 7.8], "r²SCAN+rVV10": [4.8, 6.3, 7.4], "optB88-vdW": [6.3, 7.5, 8.4], "RPBE": [5.9, 7.2, 8.2], "range": [1.5, 1.2, 1.0], "range_without_RPBE": [1.5, 1.2, 1.0]}}}, "in_rev-vdW-DF2": {"apart": {"Ir(CH2CHCCH2)(Cp)*": "Ir to 5 Ir; C to 1 Ir (×5); C to 2 Ir", "Ir(Cp)*": "Ir to 5 Ir; C to 1 Ir (×3)", "CH2CHCCH2*": "C to 1 Ir (×3); C to 2 Ir"}, "along_the_path": {"before": {"eV_against_the_top_on_the_structures_mesh": -0.41, "parting_Ir1–C2_Å": 2.19, "bonded": "Ir to 5 Ir; C to 2 Ir; C to 1 Ir (×5)"}, "top": {"eV_against_the_top_on_the_structures_mesh": 0.0, "parting_Ir1–C2_Å": 3.04, "bonded": "Ir to 5 Ir; C to 1 Ir (×6)"}, "after": {"eV_against_the_top_on_the_structures_mesh": -0.26, "parting_Ir1–C2_Å": 6.33, "bonded": "Ir to 5 Ir; C to 1 Ir (×6)"}}, "at_the_top": {"bonds_to_the_slab_Å": {"Ir1–Ir(s)": [2.61, 2.63, 2.66, 2.77, 2.78], "C5–Ir(s)": [2.0], "C6–Ir(s)": [2.28], "C8–Ir(s)": [2.15], "C11–Ir(s)": [2.15], "C17–Ir(s)": [2.21], "C19–Ir(s)": [2.22]}, "own_bonds_Å": {"C2–C5": 1.37, "C5–C6": 1.47, "C6–C8": 1.43, "Ir1–C13": 2.22, "C11–C13": 1.48, "Ir1–C15": 2.15, "C13–C15": 1.44, "C15–C17": 1.48, "C11–C19": 1.49, "C17–C19": 1.44}, "bader_charge_e": -0.26, "bader_charges_e": {"Ir1": 0.1, "C2": -0.07, "C5": -0.16, "C6": -0.1, "C8": -0.11, "C11": -0.1, "C13": -0.1, "C15": -0.1, "C17": -0.08, "C19": -0.09}, "work_function_eV": {"clean": 5.53, "with_it": 4.64}, "d_band_centre_of_the_bonded_atoms_when_clean_eV": -2.06, "largest_move_of_a_slab_atom_Å": 0.19, "wavenumbers_cm-1": "81i 82 89 95 102 112 131 145 170 241 274 342 352 373 396 424 493 574 575 607 662 744 751 759 778 799 801 809 835 859 882 898 918 929 936 966 1021 1031 1035 1069 1160 1219 1242 1285 1303 1325 1355 1376 1419 1482 3000 3009 3037 3043 3070 3091 3092 3094 3099 3105", "structure_Å": "Ir1 0.00 0.00 0.84; C2 2.48 -0.67 2.45; H3 2.09 -1.64 2.16; H4 2.14 -0.24 3.40; C5 3.58 -0.15 1.82; C6 4.23 1.14 2.08; H7 5.28 1.12 2.38; C8 3.51 2.38 2.20; H9 4.01 3.21 2.69; H10 2.42 2.34 2.35; C11 -2.37 -1.34 2.15; H12 -2.83 -2.22 2.61; C13 -1.02 -0.92 2.58; H14 -0.32 -1.62 3.06; C15 -0.96 0.51 2.69; H16 -0.26 1.07 3.32; C17 -2.31 1.04 2.36; H18 -2.66 2.01 2.72; C19 -3.16 -0.08 2.06; H20 -4.24 -0.07 2.16; Ir(s) 0.26 -1.42 -1.40; Ir(s) -0.31 1.33 -1.39; Ir(s) 2.09 0.42 -0.70; Ir(s) -2.53 0.89 0.17; Ir(s) -1.95 -1.84 0.10; Ir(s) 4.48 -0.55 0.08; Ir(s) 3.96 2.25 0.10"}}, "notes": ["Whatever has over nine atoms other than H is in a wider cell than the rest. Each energy is taken against its own cell's clean slab."], "run_times": ["a search for a fragment's poses with the learned potential PET-MAD (140 atoms): 2,019 s on 16 vCPUs (Intel Xeon).", "a search for a step's saddles with the learned potential PET-MAD (140 atoms): 1,600 s on 16 vCPUs (Intel Xeon).", "rev-vdW-DF2 search for a saddle and its ends in our DFT code, with the learned potential PET-MAD choosing the steps (140 atoms): 2,732 s on 16 vCPUs (AMD EPYC).", "rev-vdW-DF2 relaxation of a slab in our DFT code (120 atoms): 117 s on 16 vCPUs (AMD EPYC).", "rev-vdW-DF2 single point on a slab in our DFT code, with a search for lower electronic states, 3 runs (120 to 140 atoms): 74 to 845 s each on 16 vCPUs (AMD EPYC, Intel Xeon).", "r²SCAN+rVV10 single point on a slab in our DFT code, with a search for lower electronic states, 2 runs (120 to 140 atoms): 294 to 451 s each on 16 vCPUs (AMD EPYC, Intel Xeon).", "optB88-vdW single point on a slab in our DFT code, with a search for lower electronic states, 2 runs (120 to 140 atoms): 106 to 204 s each on 16 vCPUs (AMD EPYC, Intel Xeon).", "RPBE single point on a slab in our DFT code, with a search for lower electronic states, 2 runs (120 to 140 atoms): 81 to 86 s each on 16 vCPUs (AMD EPYC).", "searches for saddles and their ends with a learned potential, and not DFT (140 atoms): 36 s on one shared H100.", "rev-vdW-DF2 force constants of an adsorbate by finite differences in our DFT code, 4 runs (140 atoms): 1,207 to 1,720 s each on 16 vCPUs (AMD EPYC, Intel Xeon)."]}